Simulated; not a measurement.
{"formula": "KBO2", "space_group": "R-3c", "property": "relaxed structure and ground state", "method": {"name": "HSEsol", "program": "dft", "in_general": "The crystal is relaxed with density functional theory in a plane-wave PAW code, using HSEsol, a hybrid of PBEsol with a quarter of exact exchange at short range, with spin. DFT starts from a learned potential's guess (PET-MAD or PET-OMat) where that lies near the starting structure, and from the starting structure too where the guess goes far. A few collinear magnetic orders are tried wherever a moment survives, and the relaxation keeps the starting symmetry unless such an order lowers it. All this is at 0 K, for perfectly ordered crystals, without zero-point energy, spin–orbit coupling, a Hubbard U or long-range dispersion forces. Here r²SCAN relaxes each crystal first and searches its magnetic orders. HSEsol then relaxes it again on a coarser k-mesh, and its energy is corrected to the usual mesh by the change that r²SCAN shows between the two. In HSE06, where we tested it, that leaves an error of about 2 meV per atom in an insulator, and up to 20 in a metal. Where both functionals give a crystal no moments and a gap of over 0.15 eV, and r²SCAN shows that the coarser mesh displaces its structure, that is corrected in the same way.", "caveats": ["HSEsol keeps HSE06's screening length, which HSE06's authors chose partly by its agreement with 13 solids' measured band gaps, and this crystal may have been among them."]}, "structure": {"cell": {"a": 12.658, "c": 7.241}, "sites": [["K", "18e", 0.4396, 0, 0.25], ["B", "18e", 0.1134, 0, 0.25], ["O", "18e", 0.2167, 0, 0.25], ["O", "18e", 0.8915, 0, 0.25]], "relaxed_in": "HSEsol", "starting_structure": "a measured one from the Crystallography Open Database", "before_relaxation": {"space_group": "R-3c", "cell": {"a": 12.76, "c": 7.34}, "sites": [["K", "18e", 0.4387, 0, 0.25], ["B", "18e", 0.1111, 0, 0.25], ["O", "18e", 0.2157, 0, 0.25], ["O", "18e", 0.8916, 0, 0.25]]}}, "values": {"volume_Å3_per_atom": 13.96, "density_g_per_cm3": 2.44, "formation_energy_eV_per_atom": -2.412, "band_gap_eV": 5.88, "least_direct_gap_eV": 5.88, "magnetic_order": "none"}, "measured": ["Measured at an unlisted temperature: a = 12.760 Å and c = 7.340 Å (Schneider and Carpenter, Acta Crystallographica B 26, 1189, 1970; COD 2106433). The relaxed volume is 2.9% smaller. In the measured cell, the relaxed fractional coordinates put every atom within 0.03 Å of its measured place."], "notes_on_the_results": {"notes": ["Relaxed KBO₂: space group R-3c, 24 atoms in the primitive cell, 13.96 Å³ per atom, 2.44 g/cm³", "Neighbours: K has 7 O at 2.75 to 2.82 Å. B has 3 O (1 at 1.31 and 2 at 1.41 Å). O1 has 1 B at 1.31 Å and 5 K (2 at 2.77, 2 at 2.80 and 1 at 2.82 Å). O2 has 2 B at 1.41 Å (124° apart) and 2 K at 2.75 Å. The shortest K–B distance is 3.08 Å and K–K 3.36 Å.", "Formation energy: −2.412 eV per atom, from bcc K (space group Im-3m), α-rhombohedral B (space group R-3m) and O₂ molecules.", "Magnetism: no moments.", "r²SCAN had relaxed the crystal to 14.17 Å³ per atom.", "Band gap (HSEsol): 5.88 eV, direct, at Γ. On this structure r²SCAN's gap is 4.81 eV, and direct."]}, "run_times": {"this_calculation": ["r²SCAN single point, 4 runs (24 atoms): from 7 s (3×3×3 k-mesh) to 16 s (5×5×5 k-mesh) on 4 vCPUs (AMD EPYC), summing to 51 s.", "r²SCAN relaxation (24 atoms, 28 k-points, 5 steps): 17 s on 4 vCPUs (AMD EPYC).", "HSEsol relaxation (24 atoms, 3×3×3 k-mesh, 5 steps): 2.2 min on 16 vCPUs (AMD EPYC).", "r²SCAN single point with band energies (24 atoms, 28 k-points, bands at 44 k-points): 19 s on 16 vCPUs (Intel Xeon).", "r²SCAN single point with band energies (24 atoms, 28 k-points, bands at 3 k-points): 7 s on 4 vCPUs (AMD EPYC).", "HSEsol single point with band energies (24 atoms, 3×3×3 k-mesh, bands at 1 k-point): 48 s on 16 vCPUs (Intel Xeon).", "Together these used 58 vCPU-minutes."]}}